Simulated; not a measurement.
{"material": "amorphous Ta₀.₆Ti₀.₄O₂.₃ on monolayer MoTe₂", "family": "amorphous insulators on monolayer channels", "design": {"channel": "MoTe2", "host": "Ta", "guest": "Ti", "share": 0.4, "nitrogen": 0}, "what": "one periodic stack of amorphous Ta₀.₆Ti₀.₄O₂.₃ and monolayer MoTe₂, with two interfaces", "formula": "Mo12Ta24Ti16H8O96Te24", "method": "A stack is periodic, with one perfect trigonal prismatic sheet of 12 formula units between the two faces of a film of the insulator. The film was melted and quenched alone by the learned potential PET-MAD, with every mass set to 25 u, and four hydrogens on each face, which extra anions balance (two H₂O in an oxide). Restraints kept it within 21 Å, the anions apart, and each hydrogen on an anion near its face. That potential, with D3's dispersion, laid the sheet on the film and set the stack's height. Then r²SCAN+rVV10 relaxed its atoms for up to about eight steps at Γ, and r²SCAN at one other k-point lined up the sheet and the film's middle by the potentials at their atoms. The insulator's edges are medians over 6 cells of the glass alone, which PET-MAD quenched and r²SCAN relaxed. They are from PBE0 with 1/ε∞ of exact exchange, in one snapshot of PET-MAD's zero-point and 300 K vibrations. The sheet is cut from the 2H crystal, as r²SCAN+rVV10 relaxes that. Its edges are the free sheet's in HSE06, each moved as spin–orbit coupling moves r²SCAN's. The code is our DFT code, but for the crystal, the spin–orbit shifts and the glass's ε∞, which are VASP's.", "check_against_measurements": {"summary": "This method failed its check, against 20 barriers for holes by photoemission on MoS₂ and WS₂ of one or more layers. A change of insulator was 1.31 eV off (root mean square), where 0.5 was allowed and predicting no change gives 1.28. The values were 1.0 eV off, and the worst, one each of TiO₂ and ZnO, 2.5 eV. Three changes of channel on silica were 0.95 eV off, against 0.57. Six conduction edges by internal photoemission were from 0.4 eV too low to 1.4 eV too high. These figures are from before hydrogen was tethered to the anions in the melt. The channel's gap, which the barrier for electrons subtracts, is unchecked, as are the density, the permittivity and the bonds.", "properties": {}}, "caveats": ["The barriers rest on the dipoles of the film's faces, which the potential and the assumed amount of hydrogen set, and the standard errors leave that out. The potential feels no long-range field, and nothing keeps a film unpolarised. So a stack's barriers are for the film's middle, between faces whose own can differ by 2 eV. An insulator that is grown on a sheet may meet it quite differently, and its screening of the sheet's gap isn't included.", "A stack has a gap if r²SCAN gives it over 0.3 eV at its one k-point. The others are averaged in, and the mean is unsound if they are the majority.", "By our own rule, a cell is partly crystallised if its cations' strongest Bragg peak is over half a perfect crystal's. Glassy ones have 0.15 to 0.4 of it, and some lie between.", "The hybrid's gaps of these glasses can miss those of real films by about 2 eV either way. Silica's is 9.9 eV against a measured 8.9 (Afanas'ev and Stesmans, 2000).", "The quick quench leaves defects in some films, such as molecules of water, or silicon with under four anions."], "this_stack": {"electron_barrier_ev": 1.23, "hole_barrier_ev": 2.7, "r2scan_gap_at_one_k_point_ev": 1.53}, "mean_of_all_stacks": {"electron_barrier_ev": 0.236, "hole_barrier_ev": 3.693, "percent_with_a_gap": 93.75}, "partly_crystallised": false, "strongest_bragg_peak_of_the_cations": 0.253, "closest_pair_across_without_hydrogen": {"atoms": "Te–O", "angstrom": 3.33}, "hydrogens_on_no_anion": 0, "oxygens_with_two_or_more_hydrogens": 1, "quench_ps": 14.1, "structure_from_learned_potential": {"lattice_angstrom": [[12.271, 0.0, 0.0], [-6.135, 10.627, 0.0], [0.0, 0.0, 26.812]], "sites_fractional": [["Mo", 0.1653, 0.6632, 0.0606], ["Te", 0.8315, 0.3302, 0.9939], ["Te", 0.8319, 0.3289, 0.128], ["Mo", 0.3318, 0.997, 0.0602], ["Te", 0.9981, 0.6626, 0.994], ["Te", 0.9994, 0.6632, 0.1281], ["Mo", 0.1626, 0.161, 0.06], ["Te", 0.8312, 0.8296, 0.9939], ["Te", 0.8313, 0.8305, 0.1278], ["Mo", 0.3312, 0.4968, 0.0599], ["Te", 0.997, 0.1626, 0.9931], ["Te", 0.9979, 0.1631, 0.1274], ["Mo", 0.4979, 0.8295, 0.0601], ["Te", 0.1645, 0.4963, 0.9932], ["Te", 0.1652, 0.4961, 0.1273], ["Mo", 0.499, 0.3296, 0.0601], ["Te", 0.1638, 0.9949, 0.9933], ["Te", 0.1649, 0.9962, 0.1272], ["Mo", 0.6643, 0.6639, 0.061], ["Te", 0.3301, 0.3283, 0.9936], ["Te", 0.3307, 0.3282, 0.1253], ["Mo", 0.8313, 0.9967, 0.0605], ["Te", 0.4984, 0.6627, 0.993], ["Te", 0.4961, 0.6628, 0.1273], ["Mo", 0.6646, 0.1633, 0.0605], ["Te", 0.3314, 0.8297, 0.9933], ["Te", 0.3321, 0.8303, 0.1272], ["Mo", 0.8329, 0.4967, 0.0615], ["Te", 0.4983, 0.1634, 0.993], ["Te", 0.4981, 0.1632, 0.1273], ["Mo", 0.9979, 0.8292, 0.0609], ["Te", 0.6681, 0.4988, 0.9951], ["Te", 0.6642, 0.4961, 0.1277], ["Mo", 0.9983, 0.3297, 0.0605], ["Te", 0.6647, 0.9965, 0.9935], ["Te", 0.6639, 0.9959, 0.1273], ["Ti", 0.3043, 0.8093, 0.4127], ["O", 0.5766, 0.3726, 0.7886], ["Ta", 0.4472, 0.1081, 0.3959], ["O", 0.7427, 0.0943, 0.6994], ["O", 0.325, 0.4933, 0.4141], ["Ta", 0.9247, 0.6203, 0.7022], ["Ta", 0.9444, 0.1949, 0.5614], ["O", 0.9563, 0.0415, 0.7256], ["O", 0.4161, 0.5317, 0.6189], ["O", 0.5972, 0.4724, 0.2793], ["Ti", 0.5927, 0.3947, 0.3387], ["O", 0.0584, 0.5647, 0.4828], ["O", 0.4525, 0.4356, 0.3473], ["O", 0.3934, 0.1882, 0.7218], ["O", 0.7797, 0.4236, 0.4689], ["Ti", 0.0784, 0.8688, 0.5718], ["O", 0.8149, 0.2081, 0.6044], ["O", 0.8568, 0.8338, 0.7946], ["O", 0.6765, 0.2536, 0.5429], ["O", 0.6633, 0.6621, 0.7262], ["Ta", 0.372, 0.3342, 0.5065], ["Ti", 0.9938, 0.9237, 0.7549], ["O", 0.1564, 0.9937, 0.6207], ["O", 0.8676, 0.2437, 0.5078], ["O", 0.7796, 0.6177, 0.5099], ["Ti", 0.1904, 0.1596, 0.4331], ["O", 0.3514, 0.4697, 0.8129], ["O", 0.4792, 0.074, 0.5749], ["O", 0.8232, 0.4129, 0.6935], ["O", 0.5288, 0.7339, 0.6772], ["O", 0.5777, 0.2137, 0.4368], ["O", 0.0072, 0.6918, 0.5555], ["O", 0.0794, 0.6246, 0.7031], ["O", 0.222, 0.8036, 0.4764], ["Ta", 0.8135, 0.5967, 0.4429], ["Ti", 0.8386, 0.9339, 0.6028], ["Ta", 0.7307, 0.2569, 0.4727], ["O", 0.1964, 0.2261, 0.6605], ["O", 0.4114, 0.2397, 0.6228], ["O", 0.1138, 0.9868, 0.8106], ["Ta", 0.4862, 0.5006, 0.4182], ["O", 0.7814, 0.7362, 0.4206], ["O", 0.3665, 0.0104, 0.6646], ["O", 0.6299, 0.8413, 0.4748], ["O", 0.227, 0.842, 0.5784], ["O", 0.3342, 0.4046, 0.2427], ["O", 0.8442, 0.0181, 0.426], ["Ti", 0.7936, 0.6298, 0.5787], ["Ti", 0.6853, 0.7385, 0.7837], ["O", 0.9701, 0.098, 0.6189], ["O", 0.8796, 0.6296, 0.6387], ["O", 0.978, 0.7422, 0.4505], ["O", 0.9161, 0.5525, 0.4], ["O", 0.0385, 0.3694, 0.4436], ["Ta", 0.0416, 0.5053, 0.4128], ["O", 0.4982, 0.9405, 0.7264], ["O", 0.6288, 0.2184, 0.7309], ["Ta", 0.2849, 0.461, 0.7491], ["O", 0.8699, 0.3154, 0.2665], ["O", 0.4168, 0.475, 0.7142], ["Ta", 0.8194, 0.2806, 0.3354], ["O", 0.204, 0.6272, 0.3905], ["Ta", 0.0395, 0.1906, 0.6897], ["O", 0.6483, 0.4948, 0.4], ["O", 0.9602, 0.2845, 0.6816], ["O", 0.7713, 0.0093, 0.5629], ["O", 0.3668, 0.3141, 0.4337], ["O", 0.2838, 0.6155, 0.754], ["O", 0.6643, 0.8819, 0.3567], ["Ti", 0.1391, 0.6807, 0.5282], ["O", 0.2956, 0.0742, 0.4269], ["Ta", 0.2743, 0.1215, 0.6623], ["O", 0.6829, 0.4558, 0.5863], ["O", 0.4865, 0.0384, 0.3391], ["O", 0.0827, 0.3409, 0.5865], ["Ti", 0.7892, 0.2456, 0.6736], ["Ti", 0.9521, 0.1918, 0.4456], ["O", 0.2015, 0.859, 0.3855], ["O", 0.3849, 0.5959, 0.3165], ["O", 0.1397, 0.3011, 0.7448], ["Ta", 0.6506, 0.0875, 0.5725], ["Ta", 0.7218, 0.8503, 0.4185], ["Ta", 0.556, 0.5979, 0.6645], ["O", 0.1282, 0.9423, 0.5141], ["O", 0.5441, 0.6711, 0.3987], ["O", 0.5732, 0.9645, 0.627], ["Ta", 0.1261, 0.8911, 0.4448], ["O", 0.3922, 0.7361, 0.4496], ["Ta", 0.5684, 0.9436, 0.3247], ["O", 0.9963, 0.1421, 0.5059], ["Ti", 0.2324, 0.6418, 0.6929], ["O", 0.985, 0.4, 0.3526], ["O", 0.0651, 0.9931, 0.4215], ["Ti", 0.5035, 0.8808, 0.4854], ["O", 0.8018, 0.5498, 0.7542], ["O", 0.6056, 0.5903, 0.8259], ["Ti", 0.2872, 0.1094, 0.7785], ["O", 0.296, 0.4126, 0.5413], ["O", 0.2222, 0.6049, 0.5665], ["O", 0.3347, 0.2465, 0.8165], ["O", 0.8054, 0.2257, 0.4123], ["O", 0.4173, 0.8109, 0.3581], ["O", 0.5106, 0.5038, 0.4869], ["O", 0.6776, 0.6597, 0.612], ["O", 0.9826, 0.7892, 0.721], ["O", 0.7177, 0.351, 0.3367], ["O", 0.5987, 0.4457, 0.6792], ["Ta", 0.5688, 0.2858, 0.5899], ["O", 0.4966, 0.3865, 0.8946], ["O", 0.0888, 0.2135, 0.4098], ["Ta", 0.2508, 0.4843, 0.5941], ["O", 0.2168, 0.4961, 0.668], ["Ta", 0.4798, 0.4192, 0.827], ["O", 0.4461, 0.9631, 0.4343], ["O", 0.3789, 0.032, 0.785], ["O", 0.4662, 0.2364, 0.3501], ["O", 0.9066, 0.8337, 0.5806], ["Ti", 0.4695, 0.0719, 0.7264], ["O", 0.3312, 0.7709, 0.6545], ["O", 0.5243, 0.7414, 0.8214], ["Ta", 0.3847, 0.9099, 0.6082], ["Ta", 0.4632, 0.5185, 0.285], ["O", 0.631, 0.0582, 0.5003], ["Ta", 0.627, 0.914, 0.6972], ["O", 0.76, 0.8977, 0.6583], ["O", 0.5439, 0.885, 0.2587], ["O", 0.2146, 0.1841, 0.4989], ["O", 0.6392, 0.2179, 0.6361], ["O", 0.1674, 0.0388, 0.7243], ["O", 0.4467, 0.8548, 0.5482], ["O", 0.4733, 0.2762, 0.5298], ["O", 0.6753, 0.876, 0.7571], ["Ti", 0.3749, 0.6405, 0.3839], ["Ta", 0.6663, 0.3935, 0.7277], ["O", 0.7234, 0.1051, 0.3207], ["O", 0.5757, 0.6747, 0.2495], ["H", 0.6522, 0.6834, 0.2359], ["H", 0.8162, 0.2681, 0.2394], ["H", 0.339, 0.3463, 0.2198], ["H", 0.5521, 0.8114, 0.2506], ["H", 0.5673, 0.4497, 0.9135], ["H", 0.4952, 0.7888, 0.8025], ["H", 0.4529, 0.6581, 0.8271], ["H", 0.0838, 0.9688, 0.8443]]}, "structure_after_r2scan": {"lattice_angstrom": [[12.271, 0.0, 0.0], [-6.135, 10.627, 0.0], [0.0, 0.0, 26.812]], "sites_fractional": [["Mo", 0.1532, 0.615, 0.0617], ["Te", 0.8219, 0.2829, 0.9952], ["Te", 0.8213, 0.2813, 0.1283], ["Mo", 0.322, 0.9511, 0.0614], ["Te", 0.9883, 0.6156, 0.9943], ["Te", 0.9889, 0.616, 0.1298], ["Mo", 0.1507, 0.1124, 0.0616], ["Te", 0.8212, 0.7826, 0.995], ["Te", 0.8205, 0.7827, 0.1283], ["Mo", 0.3214, 0.4509, 0.0612], ["Te", 0.9875, 0.1157, 0.9938], ["Te", 0.987, 0.1153, 0.1292], ["Mo", 0.4889, 0.7823, 0.061], ["Te", 0.1544, 0.4494, 0.9942], ["Te", 0.1551, 0.4492, 0.129], ["Mo", 0.4891, 0.2806, 0.0614], ["Te", 0.1533, 0.9477, 0.9944], ["Te", 0.1543, 0.9482, 0.1288], ["Mo", 0.6524, 0.6157, 0.0617], ["Te", 0.3197, 0.2806, 0.9952], ["Te", 0.3205, 0.2808, 0.1265], ["Mo", 0.8216, 0.951, 0.0614], ["Te", 0.4877, 0.6157, 0.9934], ["Te", 0.4864, 0.616, 0.1285], ["Mo", 0.6526, 0.1146, 0.0613], ["Te", 0.3209, 0.7825, 0.9947], ["Te", 0.3221, 0.7832, 0.1281], ["Mo", 0.8238, 0.451, 0.0623], ["Te", 0.4879, 0.1157, 0.9935], ["Te", 0.4881, 0.1154, 0.1292], ["Mo", 0.9882, 0.7808, 0.0619], ["Te", 0.6571, 0.4503, 0.9963], ["Te", 0.6544, 0.4492, 0.1288], ["Mo", 0.9895, 0.2819, 0.0616], ["Te", 0.6547, 0.9496, 0.9939], ["Te", 0.6543, 0.949, 0.1285], ["Ti", 0.3027, 0.8143, 0.4077], ["O", 0.5741, 0.3935, 0.7799], ["Ta", 0.4533, 0.12, 0.3902], ["O", 0.7335, 0.1113, 0.7014], ["O", 0.3272, 0.499, 0.409], ["Ta", 0.9219, 0.6293, 0.7005], ["Ta", 0.9374, 0.2046, 0.5629], ["O", 0.9434, 0.0436, 0.7217], ["O", 0.4099, 0.5456, 0.6221], ["O", 0.6271, 0.503, 0.2808], ["Ti", 0.612, 0.4158, 0.3385], ["O", 0.089, 0.5972, 0.4792], ["O", 0.4685, 0.4521, 0.3444], ["O", 0.3929, 0.2087, 0.7173], ["O", 0.7783, 0.437, 0.4733], ["Ti", 0.0799, 0.8758, 0.5716], ["O", 0.7904, 0.1989, 0.6047], ["O", 0.8633, 0.8515, 0.7946], ["O", 0.6715, 0.252, 0.5442], ["O", 0.6585, 0.6784, 0.7294], ["Ta", 0.3706, 0.3352, 0.5043], ["Ti", 0.9915, 0.9374, 0.7517], ["O", 0.1582, 0.004, 0.6199], ["O", 0.8618, 0.2497, 0.5086], ["O", 0.7849, 0.6383, 0.5117], ["Ti", 0.1939, 0.1709, 0.4262], ["O", 0.3871, 0.5181, 0.8258], ["O", 0.4915, 0.0928, 0.5858], ["O", 0.8327, 0.4223, 0.6968], ["O", 0.5209, 0.7462, 0.6837], ["O", 0.5821, 0.2239, 0.4337], ["O", 0.0348, 0.7096, 0.5554], ["O", 0.076, 0.6335, 0.7095], ["O", 0.2475, 0.8394, 0.4754], ["Ta", 0.8178, 0.6097, 0.4457], ["Ti", 0.8337, 0.9398, 0.6036], ["Ta", 0.7302, 0.2696, 0.4727], ["O", 0.195, 0.2449, 0.6539], ["O", 0.4068, 0.2518, 0.6176], ["O", 0.1141, 0.0219, 0.8067], ["Ta", 0.488, 0.507, 0.4165], ["O", 0.7871, 0.7492, 0.4203], ["O", 0.3582, 0.0219, 0.6689], ["O", 0.6295, 0.8525, 0.4721], ["O", 0.2503, 0.865, 0.5775], ["O", 0.368, 0.4306, 0.2372], ["O", 0.845, 0.0304, 0.4264], ["Ti", 0.7793, 0.6395, 0.5814], ["Ti", 0.6917, 0.7583, 0.786], ["O", 0.9643, 0.1051, 0.6176], ["O", 0.8752, 0.6304, 0.6355], ["O", 0.9835, 0.7535, 0.4532], ["O", 0.9199, 0.5595, 0.4045], ["O", 0.0417, 0.3818, 0.4475], ["Ta", 0.049, 0.5162, 0.4138], ["O", 0.4932, 0.9559, 0.7294], ["O", 0.6144, 0.2237, 0.7423], ["Ta", 0.2898, 0.4481, 0.7655], ["O", 0.8753, 0.2961, 0.2683], ["O", 0.4092, 0.4892, 0.7193], ["Ta", 0.8298, 0.2933, 0.3367], ["O", 0.2095, 0.6338, 0.3863], ["Ta", 0.0427, 0.1994, 0.69], ["O", 0.6555, 0.5072, 0.4018], ["O", 0.9609, 0.288, 0.6773], ["O", 0.7639, 0.0072, 0.5611], ["O", 0.3709, 0.3208, 0.4298], ["O", 0.2582, 0.5824, 0.7578], ["O", 0.6624, 0.8909, 0.3566], ["Ti", 0.1699, 0.7106, 0.5265], ["O", 0.3, 0.0804, 0.4193], ["Ta", 0.2723, 0.1403, 0.6582], ["O", 0.6693, 0.4656, 0.5813], ["O", 0.4701, 0.038, 0.332], ["O", 0.0748, 0.3577, 0.5805], ["Ti", 0.7933, 0.2564, 0.6708], ["Ti", 0.9522, 0.2021, 0.4481], ["O", 0.1854, 0.848, 0.3853], ["O", 0.4029, 0.6119, 0.3135], ["O", 0.1347, 0.3012, 0.746], ["Ta", 0.6329, 0.0705, 0.5645], ["Ta", 0.7248, 0.8613, 0.4172], ["Ta", 0.5473, 0.6082, 0.6683], ["O", 0.1289, 0.9531, 0.5144], ["O", 0.5468, 0.6794, 0.3994], ["O", 0.5646, 0.9632, 0.6297], ["Ta", 0.1303, 0.9019, 0.4449], ["O", 0.3892, 0.7437, 0.4476], ["Ta", 0.5664, 0.9534, 0.3238], ["O", 0.9943, 0.1529, 0.5086], ["Ti", 0.2209, 0.6332, 0.6976], ["O", 0.9958, 0.4122, 0.3527], ["O", 0.0704, 0.0017, 0.4176], ["Ti", 0.5029, 0.8918, 0.4795], ["O", 0.7886, 0.5581, 0.7462], ["O", 0.64, 0.6137, 0.8309], ["Ti", 0.2834, 0.1487, 0.7736], ["O", 0.2962, 0.403, 0.546], ["O", 0.2497, 0.627, 0.5596], ["O", 0.3292, 0.3068, 0.7993], ["O", 0.8142, 0.247, 0.4138], ["O", 0.4144, 0.8149, 0.3544], ["O", 0.5054, 0.5067, 0.4859], ["O", 0.6708, 0.6769, 0.6145], ["O", 0.9798, 0.8025, 0.7171], ["O", 0.74, 0.3763, 0.335], ["O", 0.5913, 0.4683, 0.6774], ["Ta", 0.5675, 0.2927, 0.5889], ["O", 0.5, 0.378, 0.8889], ["O", 0.0858, 0.2222, 0.4098], ["Ta", 0.2499, 0.4944, 0.5912], ["O", 0.1916, 0.5069, 0.6576], ["Ta", 0.5069, 0.4522, 0.8272], ["O", 0.4553, 0.9726, 0.4252], ["O", 0.3661, 0.0665, 0.7894], ["O", 0.4857, 0.2545, 0.3458], ["O", 0.9076, 0.8398, 0.5829], ["Ti", 0.4628, 0.0877, 0.7335], ["O", 0.3176, 0.7753, 0.662], ["O", 0.5344, 0.7456, 0.8268], ["Ta", 0.3853, 0.9222, 0.6212], ["Ta", 0.4891, 0.5413, 0.2818], ["O", 0.6319, 0.0697, 0.4923], ["Ta", 0.6215, 0.9256, 0.7007], ["O", 0.7511, 0.9117, 0.6583], ["O", 0.5585, 0.9019, 0.2578], ["O", 0.2118, 0.1867, 0.4919], ["O", 0.6405, 0.2786, 0.6511], ["O", 0.1641, 0.0709, 0.7209], ["O", 0.478, 0.8948, 0.5463], ["O", 0.469, 0.2735, 0.5262], ["O", 0.6757, 0.8941, 0.7608], ["Ti", 0.3798, 0.6484, 0.3793], ["Ta", 0.6598, 0.3945, 0.7181], ["O", 0.7147, 0.1159, 0.3287], ["O", 0.6036, 0.7036, 0.2506], ["H", 0.6852, 0.7196, 0.2397], ["H", 0.8292, 0.2261, 0.2461], ["H", 0.3604, 0.3669, 0.2138], ["H", 0.5749, 0.8324, 0.2505], ["H", 0.5633, 0.4106, 0.9152], ["H", 0.5027, 0.7959, 0.8121], ["H", 0.463, 0.6586, 0.8307], ["H", 0.0909, 0.9942, 0.8405]]}, "definitions": "The barrier for holes is the channel's valence edge less the insulator's, and that for electrons is the insulator's conduction edge less the channel's. By our own rule, the glass's valence edge passes over one filled level for every 20 anions, which in oxides usually puts it 0.2 to 0.7 eV under the highest, and with nitrogen can put it further. Its conduction edge passes over up to as many empty levels that are spread over fewer than ten atoms.", "run_times": ["r²SCAN and HSE06 on the channel in our DFT code, 2 runs (3 to 12 atoms): 17 to 235 s each on 16 vCPUs (AMD EPYC, Intel Xeon).", "melt, quench and vibrations of the glass with PET-MAD, 6 runs (99 atoms): 1,526 to 2,087 s each on 4 vCPUs (AMD EPYC).", "r²SCAN relaxation of the glass in our DFT code, 6 runs (99 atoms): 142 to 1,364 s each on 16 vCPUs (AMD EPYC, Intel Xeon).", "levels of the glass in our DFT code, once with HSE06 and twice with dielectric-dependent PBE0, 6 runs (99 atoms): 264 to 452 s each on 16 vCPUs (AMD EPYC, Intel Xeon).", "melt and quench of the film with PET-MAD, 16 runs (144 atoms): 1,067 to 2,737 s each on 4 vCPUs (AMD EPYC, Intel Xeon).", "relaxation of the sheet on the film with PET-MAD and D3, 16 runs (180 atoms): 475 to 878 s each on 4 vCPUs (AMD EPYC).", "r²SCAN+rVV10 relaxation of the stack in our DFT code, 16 runs (180 atoms): 129 to 225 s each on 16 vCPUs (AMD EPYC, Intel Xeon)."]}